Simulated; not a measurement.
{"formula": "Mg4HgS5", "space_group": "R3m", "property": "point defect", "of": {"defect": "S vacancy", "site": ["S", "3a", 0, 0, 0.9505]}, "method": {"name": "r²SCAN supercell at one k-point, searched from several starting structures in PBEsol, corrected for its size, and set against HSE06's band edges", "program": "VASP 6.6.1, with our DFT code for the band edges and the permittivity, and pydefect 0.10.1 for the correction", "known_error": "Seven anion vacancies' levels were 0.6 eV from measured ones on average; formation energies were 0.5 eV off for Schottky and Frenkel pairs, nearly all in halides, and a like calculation of neutral oxygen vacancies was 0.8 eV off."}, "notes": ["Only the nearest neighbours are listed, so longer bonds may be left out.", "The remaining notes are on the crystal's structure and ground state.", "The gap in r²SCAN is typically 20 to 30% too narrow, by our tests."], "caution": "Some of these results are doubtful; see the notes after them.", "values": {"host_band_gap_eV": 2.28, "stable_charges": [2, 0, -2], "further_charges_may_be_stable": true, "transition_levels": [{"charges": "+2/0", "above_valence_band_eV": 0.55, "below_conduction_band_eV": 1.73}, {"charges": "0/-2", "above_valence_band_eV": 1.99, "below_conduction_band_eV": 0.29}], "formation_energy_with_fermi_level_at_valence_band_top_eV": {"+2": -0.24, "+1": 0.81, "0": 0.85, "-1": 2.9, "-2": 4.83}, "formation_energy_with_fermi_level_in_mid_gap_eV": 0.85, "growth_for_these_energies": {"favours_the_defect": "most", "chemical_potentials_from_elements_at_0_K_eV": {"S": -0.48}, "in_equilibrium_with": ["the phases into which the crystal would decompose, in its place", "elemental Hg", "solid HgS from the Materials Project"]}, "opposite_growth": {"chemical_potentials_from_elements_at_0_K_eV": {"S": 0.0}, "in_equilibrium_with": ["the phases into which the crystal would decompose, in its place", "elemental S"], "adds_to_formation_energy_eV": 0.48}, "capture_of_a_carrier": {"charge_before": -2, "captures": "hole", "zero_phonon_line_eV": 1.93, "relaxation_energy_eV": 0.53, "mean_phonon_energy_meV": 26, "huang_rhys_factor": null, "classical_barrier_to_nonradiative_capture_eV": 0.92, "emission_peak_if_radiative_eV": 1.4, "emission_width_at_300_K_eV": 0.41}}, "structure": {"cell": {"a": 4.044, "c": 49.432}, "sites": [["Mg", "3a", 0, 0, 0], ["Mg", "3a", 0, 0, 0.1969], ["Mg", "3a", 0, 0, 0.3988], ["Mg", "3a", 0, 0, 0.7978], ["Hg", "3a", 0, 0, 0.597], ["S", "3a", 0, 0, 0.1472], ["S", "3a", 0, 0, 0.3492], ["S", "3a", 0, 0, 0.5454], ["S", "3a", 0, 0, 0.7482], ["S", "3a", 0, 0, 0.9505]], "relaxed_in": "r²SCAN", "starting_structure": "a calculated one from the Alexandria database"}, "ground_state": {"method": "r²SCAN", "program": "our DFT code", "energy_above_hull_meV_per_atom": 38, "magnetic_order": "none"}, "notes_on_the_results": {"notes": ["Charges from +2 to −2 were calculated, in a supercell of 70 atoms whose images lie 10.7 Å apart. There, at one mean-value k-point, away from Γ, VASP relaxed 16 defect structures with PBEsol, and then, with r²SCAN, the best at each charge that the defect held. A relaxation stops, often at its first step in the second functional, once it is predicted to gain under 4 meV more in the first or 8 meV in the second, and that gain is counted. One that runs out of steps may have up to 50 meV left. The size correction (after Kumagai and Oba) uses a static permittivity of 7.3 to 8.7 by axis. Of three sites it is on the one that is lowest at a charge of +2, by 1.36 and 1.43 eV in PBEsol. Its other charges were started only there, and on another site its levels may differ. Of the five sites that S has, only three were calculated.", "Aligned by the mean electrostatic potential, HSE06's valence-band top lies 0.40 eV below r²SCAN's, and its conduction-band bottom 0.17 eV above r²SCAN's, whose gap is 1.72 eV with the supercell's settings. These values leave out spin–orbit coupling, which narrows the ground state's gap by 0.03 eV. Unless it is said below, a deep level stays put while those edges move, so its depth changes by that edge's shift.", "The level (+2/0) takes more than one electron at once (negative U), and there the charge +1 lies 0.51 eV higher. The level (0/−2) takes more than one electron at once, but there the charge −1 lies 0.06 eV higher, so near that a negative U isn't shown.", "At a charge of +2, its nearest Mg (at first 2.45 Å away) moves about 0.6 Å outwards, and its 3 nearest Hg (at first 2.54 Å away) move about 0.5 Å outwards. At a charge of 0, its nearest Mg (at first 2.45 Å away) moves about 0.2 Å outwards, and its 3 nearest Hg (at first 2.54 Å away) move about 0.65 Å inwards. At a charge of −2, one Hg atom nearby moves 1.5 Å towards the site, and then has 1 Mg at 2.66 Å, 2 S at 2.77 to 2.82 Å and 1 Hg at 3.16 Å.", "These energies put the crystal 38 meV per atom above its competing phases of other formulas, so it is taken as level with them, which narrows the chemical potentials' range or fixes them.", "At a charge of −2 the defect can capture a hole from the valence-band top, which frees 1.93 eV. The atoms then move, by 11.6 amu^½ Å in mass-weighted distance, and give 0.53 eV to phonons, so the emission peaks at 1.40 eV. Of that relaxation, 0.13 eV is the correction for the cell's size, mostly for the ions' polarisation beyond it. The motion and its forces are only those within the cell. By the forces that set off that motion, the phonons' mean energy is 26 meV, and so the Huang–Rhys factor is 21. That makes the band 0.27 eV wide at half its height in the cold, and 0.41 eV at 300 K. The two states' parabolas cross 0.92 eV up, which is the classical barrier to capture without light. Any error in HSE06's gap passes into these energies. This capture is at the level (−1/−2), 1.93 eV above the valence-band top and 0.36 eV below the conduction-band bottom. That isn't among the levels above, since the state at a charge of −1 misses being stable by 0.06 eV where it comes nearest. In that state, with one unpaired electron and 38% of the atoms' spin on two Hg, its nearest Mg (at first 2.45 Å away) moves about 0.15 Å inwards, and its 3 nearest Hg (at first 2.54 Å away) move about 0.7 Å inwards. Stiff modes rule the phonons' mean energy, and far softer ones the atoms' motion, so that Huang–Rhys factor can't be trusted. In our tests in GaN, this method's emission peaks were 0.15 to 0.9 eV too low.", "That near the conduction-band bottom, and at so high a charge, (0/−2) may not lie in the gap at all, given the error of the correction for the cell's size.", "With the Fermi level less than 0.12 eV above the valence-band top its energy is below zero, so it would form until it had pushed the Fermi level back."]}, "run_times": {"this_property": ["Our DFT code, r²SCAN single point (10 atoms, 49 k-points): 8 s on 4 vCPUs (AMD EPYC).", "Our DFT code, HSE06 single point (10 atoms, 49 k-points): 19 s on 16 vCPUs (Intel Xeon).", "Our DFT code, r²SCAN single point with band energies (10 atoms, 100 k-points, bands at 4 k-points): 6 s on 4 vCPUs (AMD EPYC).", "Our DFT code, r²SCAN DFPT Γ-point phonons, permittivity and Born charges with their ground state (10 atoms, 100 k-points, further k-points of its own for the field's response): 55 s on 16 vCPUs (AMD EPYC).", "pydefect, finite-size charge corrections, 18 runs: 2 to 3 s each on 4 vCPUs, summing to 45 s.", "Its runs, timed or not, include those on the perfect crystal, and any on an element, but not those behind its hull of competing phases."]}}